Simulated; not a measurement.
{"formula": "NaCo2As3O10", "space_group": "P-1", "property": "band gap and magnetic moments under pressure", "method": {"name": "r²SCAN+U (U = 2.3 eV on Co), from cells of slightly less and more volume with the shape and atoms relaxed, at 0 K", "program": "dft", "known_error": "In our tests of r²SCAN on nine mostly stiff crystals without moments, the gap's dE/d ln V was on average 1.0 eV from the measured one and its dE/dP 7 meV per GPa, though a soft crystal's error per GPa can be many times that, and those tests say nothing of a magnet's slopes."}, "notes": ["The remaining notes are on the crystal's structure and ground state.", "In our tests on oxides, the gap in r²SCAN with a U missed measured ones by 0.5 eV on average, and was about as often too wide as too narrow.", "r²SCAN+U can choose the wrong magnetic order, or give one to a crystal that really has none."], "caution": "Some of these results are doubtful; see the notes after them.", "structure": {"cell": {"a": 6.79, "b": 7.84, "c": 8.736, "alpha": 108.25, "beta": 108.26, "gamma": 100.17}, "sites": [["Na", "2i", 0.2452, 0.2019, 0.0514], ["Co", "2i", 0.0482, 0.851, 0.362], ["Co", "2i", 0.395, 0.67, 0.5616], ["As", "2i", 0.0415, 0.2435, 0.3294], ["As", "2i", 0.2653, 0.5729, 0.8792], ["As", "2i", 0.488, 0.1243, 0.7099], ["O", "2i", 0.0111, 0.0171, 0.2224], ["O", "2i", 0.0702, 0.698, 0.5224], ["O", "2i", 0.1024, 0.7189, 0.8599], ["O", "2i", 0.1251, 0.3768, 0.8761], ["O", "2i", 0.2297, 0.1006, 0.5863], ["O", "2i", 0.294, 0.384, 0.3922], ["O", "2i", 0.341, 0.7871, 0.3691], ["O", "2i", 0.4069, 0.5699, 0.7565], ["O", "2i", 0.4713, 0.7037, 0.0874], ["O", "2i", 0.4734, 0.0623, 0.2471]], "relaxed_in": "r²SCAN+U (U = 2.3 eV on Co)", "starting_structure": "a measured one from the Crystallography Open Database"}, "values": {"gap_slope_with_pressure_meV_per_GPa": 9.0, "gap_slope_with_log_volume_eV": -0.62, "least_direct_gap_slope_with_log_volume_eV": -0.62, "log_moment_slope_with_log_volume": 0.01, "hydrostatic_bulk_modulus_GPa": 68.9}, "ground_state": {"method": "r²SCAN+U", "program": "dft", "energy_above_hull_meV_per_atom": 3, "band_gap_eV": 2.64, "magnetic_order": "antiferromagnetic"}, "notes_on_the_results": {"notes": ["With 2% less and more volume (steps of 0.02 in ln V), and the shape and atoms relaxed, in the same magnetic order, the pressure changes by +1.44 and −1.32 GPa, which is a bulk modulus of 68.9 GPa. Each 1% of volume changes a by 0.27%, b by 0.30% and c by 0.54%, and the angles too.", "The r²SCAN+U gap changes by +12 meV when squeezed and by −13 meV when stretched, so dE/d ln V is −0.62 eV and dE/dP is 9.0 meV per GPa.", "The gap stays direct, so the least direct gap has nearly the same slope.", "The integral of the spin density's size, which is 0.37 μB per atom, changes by −0.01% when squeezed and by +0.01% when stretched, so d ln m/d ln V is 0.01.", "A slope of under 1 eV in the volume is within the method's error, so even its sign is unsure."]}, "run_times": {"this_property": ["r²SCAN+U relaxation in a fixed cell, 11 runs (64 atoms, 60 k-points, spin-polarised): from 1.9 min (4 steps) to 8.2 min (5 steps) on 16 vCPUs, summing to 51 min.", "r²SCAN+U single point with band energies, 3 runs (64 atoms, 60 k-points, spin-polarised): from 63 s to 2.4 min (both of those: bands at 28 k-points) on 16 vCPUs, summing to 5.3 min.", "Together these used 15 vCPU-hours."]}}